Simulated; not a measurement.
{"formula": "BaCuSF", "space_group": "P4/nmm", "property": "relaxed structure and ground state", "method": {"name": "r²SCANh", "program": "dft", "in_general": "The crystal is relaxed with density functional theory in a plane-wave PAW code, using r²SCANh, a hybrid of r²SCAN with a tenth of exact exchange, with spin. DFT starts from a learned potential's guess (PET-MAD or PET-OMat) where that lies near the starting structure, and from the starting structure too where the guess goes far. A few collinear magnetic orders are tried wherever a moment survives, and the relaxation keeps the starting symmetry unless such an order lowers it. All this is at 0 K, for perfectly ordered crystals, without zero-point energy, spin–orbit coupling, a Hubbard U or long-range dispersion forces. Here r²SCAN relaxes each crystal first and searches its magnetic orders. r²SCANh then relaxes it again on a coarser k-mesh, and its energy is corrected to the usual mesh by the change that r²SCAN shows between the two. That leaves an error of about 2 meV per atom in an insulator, and up to 20 in a metal. Where both functionals give a crystal no moments and a gap of over 0.15 eV, and r²SCAN shows that the coarser mesh displaces its structure, that is corrected in the same way."}, "structure": {"origin_choice": 2, "cell": {"a": 4.098, "c": 9.049}, "sites": [["Ba", "2c", 0.25, 0.25, 0.3214], ["Cu", "2a", 0.75, 0.25, 0], ["S", "2c", 0.25, 0.25, 0.8558], ["F", "2b", 0.75, 0.25, 0.5]], "relaxed_in": "r²SCANh", "starting_structure": "a calculated one from the Materials Project", "before_relaxation": {"space_group": "P4/nmm", "origin_choice": 2, "cell": {"a": 4.13, "c": 9.106}, "sites": [["Ba", "2c", 0.25, 0.25, 0.3199], ["Cu", "2a", 0.75, 0.25, 0], ["S", "2c", 0.25, 0.25, 0.8565], ["F", "2b", 0.75, 0.25, 0.5]]}}, "values": {"volume_Å3_per_atom": 18.99, "density_g_per_cm3": 5.51, "formation_energy_eV_per_atom": -2.34, "band_gap_eV": 2.6, "least_direct_gap_eV": 2.6, "magnetic_order": "none"}, "notes_on_the_results": {"notes": ["Relaxed BaCuSF: space group P4/nmm, 8 atoms in the primitive cell, 18.99 Å³ per atom, 5.51 g/cm³", "Neighbours: Ba has 4 F at 2.61 Å and 4 S at 3.31 Å [BaF₄S₄ square antiprism]. Cu has 4 S at 2.43 Å and 4 Cu at 2.90 Å [CuS₄ tetrahedron, angles 107 to 115°]. S has 4 Cu at 2.43 Å and 4 Ba at 3.31 Å. F has 4 Ba at 2.61 Å. The shortest Ba–Cu distance is 3.56 Å.", "Formation energy: −2.340 eV per atom, from bcc Ba (space group Im-3m), fcc Cu (space group Fm-3m), orthorhombic S₈ (space group Fddd) and F₂ molecules.", "Magnetism: no moments.", "r²SCAN had relaxed the crystal to 18.99 Å³ per atom.", "Band gap (r²SCANh): 2.60 eV, direct, at Γ. On this structure r²SCAN's gap is 1.87 eV, and direct."]}, "run_times": {"this_calculation": ["r²SCAN single point, 4 runs (8 atoms): from 3 s (36 k-points) to 9 s (64 k-points, spin-polarised) on 4 vCPUs, summing to 25 s.", "r²SCAN relaxation (8 atoms, 64 k-points, 5 steps): 10 s on 4 vCPUs (Intel Xeon 6975P-C).", "r²SCANh relaxation (8 atoms, 36 k-points, 5 steps): 15 s on 16 vCPUs (AMD EPYC).", "r²SCAN single point with band energies, 2 runs (8 atoms, 64 k-points): 7 s (bands at 3 k-points) and 8 s (bands at 63 k-points) on 4 vCPUs (Intel Xeon).", "r²SCANh single point (8 atoms, 64 k-points): 15 s on 16 vCPUs (Intel Xeon).", "Together these used 11 vCPU-minutes."]}}